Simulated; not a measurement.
{"formula": "CaAl2Cl8", "space_group": "I4_1/acd", "property": "electronic permittivity and Born charges", "method": {"name": "HSE06 perturbation theory, with the ions held, on the structure from r²SCAN+rVV10", "program": "dft", "known_error": "In our tests of HSE06 on 19 crystals without moments, the electronic permittivity was typically 2% from the measured one, and at worst 35% too low."}, "notes": ["The indices and the reflectance, at normal incidence, hold well below the gap and above the vibrations, and the polarisability is by Clausius and Mossotti's relation. A single permittivity is a mean over directions, and the single index and the reflectance follow from the mean electronic permittivity. The principal indices are listed lowest first, and the birefringence is their spread.", "Tensors have x along a and y in the plane of a and b, and a Born tensor is that of the atom at its site's listed position, with a row for each direction of the field. An element's sites are numbered in the structure's order.", "The structure's stability wasn't tested in HSE06.", "The remaining notes are on the crystal's structure and ground state.", "A real form can lie above another if it is made at high pressure or temperature. DFT can also misrank two forms, as r²SCAN puts rutile above anatase, and hcp Co above bcc.", "The gap of a halide in r²SCAN+rVV10 is typically 25 to 35% too narrow, by our tests."], "caution": "The crystal's structure or ground state is in some doubt; see the notes after the results.", "values": {"electronic_permittivity": 2.47, "refractive_index": 1.57, "principal_refractive_indices": [1.57, 1.571, 1.571], "birefringence": 0.002, "reflectance_below_the_gap": 0.049, "electronic_polarisability_Å3_per_formula_unit": 24.2, "electronic_permittivity_tensor": [[2.47, 0, 0], [0, 2.47, 0], [0, 0, 2.46]], "born_charges_e": [{"site": "Ca", "mean": 2.31, "tensor": [[2.29, -0.05, 0], [0.05, 2.29, 0], [0, 0, 2.35]]}, {"site": "Al", "mean": 2.38, "tensor": [[2.17, 0, 0], [0, 2.63, 0.41], [0, 0.43, 2.35]]}, {"site": "Cl1", "mean": -0.89, "tensor": [[-0.74, 0.01, -0.33], [0.02, -0.89, -0.32], [-0.33, -0.33, -1.04]]}, {"site": "Cl2", "mean": -0.88, "tensor": [[-1.17, -0.27, -0.16], [-0.28, -0.73, 0.13], [-0.16, 0.1, -0.72]]}]}, "structure": {"origin_choice": 2, "cell": {"a": 11.279, "c": 19.433}, "sites": [["Ca", "8a", 0, 0.25, 0.375], ["Al", "16e", 0.0248, 0, 0.25], ["Cl", "32g", 0.0866, 0.0288, 0.8386], ["Cl", "32g", 0.0913, 0.1228, 0.0066]], "relaxed_in": "r²SCAN+rVV10", "starting_structure": "a calculated one from the Materials Project"}, "ground_state": {"method": "r²SCAN+rVV10", "program": "dft", "energy_above_hull_meV_per_atom": 9, "magnetic_order": "none"}, "notes_on_the_results": {"notes": ["The remaining notes are on the crystal's structure and ground state.", "Another structure of this formula, one built by analogy with a form of SrAl₂Cl₈, in space group P2/c, lies 7 meV per atom below the crystal."]}, "run_times": {"this_property": ["HSE06 single point (44 atoms, 4 k-points): 31 s on 16 vCPUs (Intel Xeon).", "HSE06 DFPT permittivity and Born charges with their ground state (44 atoms, 4 k-points, further k-points of its own for the field's response): 2.4 min on 32 vCPUs (Intel Xeon).", "Together these used 84 vCPU-minutes."]}}